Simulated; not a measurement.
{"formula": "MnSc2S4", "space_group": "Fd-3m", "property": "magnetic ground state among collinear orders", "method": {"name": "r²SCAN", "program": "dft", "known_error": "On insulators without a U in our tests, it told rightly whether a magnet has a net moment or is an antiferromagnet in 124 of 135, missed measured ordered moments by 0.4 μB on average, and gave an order to 9 of 22 that really have none."}, "notes": ["The moments are spins alone, and a site's is that within a sphere whose radius is about 0.4 of its atom's shortest bond."], "caution": "Some of these results are doubtful; see the notes after them.", "values": {"magnetic_order": "antiferromagnetic", "kind_of_order_is_decided_in_this_method": true, "net_moment_μB_per_formula_unit": 0.0, "site_moments_μB": {"Mn": [4.22, -4.22]}, "list_of_orders": [{"order": "the ground state's order (spins opposed in half of the Mn–Mn pairs at 4.59 Å)", "energy_meV_per_magnetic_atom": -6.6}, {"order": "spins opposed in 1/4 of the Mn–Mn pairs at 4.59 Å", "energy_meV_per_magnetic_atom": -6.4}, {"order": "spins opposed in 3/4 of the Mn–Mn pairs at 4.59 Å", "energy_meV_per_magnetic_atom": -4.1}, {"order": "spins opposed in all of the Mn–Mn pairs at 4.59 Å", "energy_meV_per_magnetic_atom": -2.0}, {"order": "parallel spins", "energy_meV_per_magnetic_atom": 0}]}, "structure": {"origin_choice": 2, "cell": {"a": 10.605}, "sites": [["Mn", "8a", 0.125, 0.125, 0.125], ["Sc", "16d", 0.5, 0.5, 0.5], ["S", "32e", 0.2566, 0.2566, 0.2566]], "relaxed_in": "r²SCAN", "starting_structure": "a measured one from the Crystallography Open Database"}, "measured": ["The measured magnetic order is antiferromagnetic, helical, k = (0.75, 0.75, 0), at 1.38 K, by neutron diffraction, on a single crystal (Gao et al., arXiv:1605.04199, 2016).", "A real order can be non-collinear, or repeat over a longer distance than any of the few arrangements that are calculated."], "ground_state": {"method": "r²SCAN", "program": "dft", "energy_above_hull_meV_per_atom": 0}, "notes_on_the_results": {"notes": ["By their coarse meshes of k-points, the list's energies can be several meV off.", "Spins are opposed in half of the Mn–Mn pairs at 4.59 Å. The spins form alternating (110) layers, 3.7 Å apart.", "This is the lowest state found from five collinear starts. The list's distances and energies, per Mn, are from rougher runs with fewer k-points, on the structure relaxed from parallel spins. With the full k-points, and relaxed only where that promised a gain, this state lies 6.7 meV per Mn below parallel spins.", "Without a U, the gap in r²SCAN of a compound with moments on an open d shell can be several times too narrow."]}}